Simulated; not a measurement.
{"material": "amorphous SiO₂/largely crystalline HfO₂ with an oxide layer of 50% Ba and 50% Te", "family": "dipole layers between amorphous silica and largely crystalline hafnia", "design": {"dopant": "Te", "codopant": "Ba", "share": 50}, "added_cations_1e14_per_cm2": {"Ba": 3.63, "Te": 3.63}, "method": "Learned potentials made this structure. NEP89 quenched the two films, and PET-MAD relaxed them, and then, with every mass set to 25 u, melted the middle of the stack at 5000 K, held it at 3200 K for 4.5 ps, cooled it to 1400 K in 9 ps and then to 100 K, and relaxed it. r²SCAN at 500 eV (PAW, Γ point, dipole correction) then relaxed it for up to 12 steps, towards 0.12 eV/Å. Atoms tagged 0 stayed where the potentials put them, and those tagged 2 moved as one body. The undoped stacks' and crystalline oxides' values were calculated beforehand in the DFT code, with the same PAW files. A threshold shift is the vacuum step of a blank, which is the same stack with a layer of HfO₂, less this stack's.", "check_against_measurements": "This method missed its check: for six elements, differences between mean shifts were 0.32 V off, where 0.25 was allowed and predicting no change gives 0.44. That supports a large change's direction, and not its size. The other quantities are unchecked. No measured shift was compared for Ba. No measured shift was compared for Te.", "limits": "There is no silicon channel, gate metal or fixed charge, and the layer was put at the interface by hand. The potentials have no explicit long-range electrostatics. PET-MAD's energies favour large dipoles more than r²SCAN's do, so it probably exaggerates differences between layers. The slab's free faces can set its gap. The melt's height is fixed by an assumed volume for each oxide, which the added thickness mostly repeats.", "note": "This is one small glass. Its step scatters from glass to glass by 0.6 to 1.2 V, depending on the layer, so only the mean of many is a prediction. A state's shares are as the DFT code divides it among the atoms, and another division would give other shares.", "zero_of_the_shifts": "The blank only adds HfO₂ to HfO₂, which should shift nothing, yet its vacuum step lies 0.26 ± 0.05 V from that of the stack with no layer, for an unknown cause. So the zero of these shifts is unsure by about that much, and those from the blank were mostly more negative than the measured ones.", "threshold_shift_of_all_cells_V": {"mean": -1.042, "standard_error": 0.08, "cells": 127, "mean_from_the_stack_with_no_layer": -0.766}, "r2SCAN": {"vacuum_step_hafnia_less_silica_eV": -2.07, "slab_gap_eV": 2.877, "highest_filled_state_shares": {"O": 0.93, "Si": 0.05, "Hf": 0.0, "Te": 0.0, "Ba": 0.01}, "lowest_empty_state_shares": {"O": 0.45, "Si": 0.01, "Hf": 0.06, "Te": 0.48, "Ba": 0.01}, "threshold_shift_V": 0.968, "largest_force_left_eV_per_angstrom": 0.096, "dopants": {"Ba": {"effective_coordination_number": 6.31, "oxygen_bond_angstrom": 2.751, "share_of_its_oxygens_on_Si": 0.5, "share_of_its_oxygens_on_Hf": 0.5}, "Te": {"effective_coordination_number": 3.46, "oxygen_bond_angstrom": 1.943, "share_of_its_oxygens_on_Si": 0.25, "share_of_its_oxygens_on_Hf": 0.62}}, "Si_O_Si_bridges": 42, "oxygens_on_one_Si": 12, "O_O_bonds": 0}, "structure_from_the_learned_potentials": {"cell_angstrom": [10.5, 10.5, 30.0], "elements": "O Si O Si O O Si Si O Si O Si O O O O Si O O O O Si Si O O O Si O O O O O Si O O O O Si O O O O Si O O Si Si Si O O O Si O O Si O O O O O O Si Si O O O O O Si Si Si Si O O O O O Hf O Hf O Hf O O O O Hf O O O Hf O O O Hf Hf O O O O O Hf O O O Hf O O O O O Hf Hf Hf Hf Hf Hf O O Hf O O O O Hf Hf O Hf O O Hf O Hf O O O O Hf Hf Hf O O O O Te O Te O O Te Ba O Ba Te Ba O O O O O O Ba O O", "tags": "11000111100000111010100001100110101010001001010000001100100111111111110012121112111122121221121111122122122212211212212221221212222211112212121111111111111111111111", "positions_angstrom": [[5.482, 10.118, 16.895], [6.516, 3.586, 10.793], [5.775, 4.204, 5.59], [0.482, 7.724, 6.233], [7.397, 4.171, 7.6], [2.736, 3.56, 9.965], [5.531, 9.064, 11.138], [3.719, 7.274, 16.568], [5.574, 7.419, 10.929], [7.151, 4.893, 6.153], [1.87, 5.605, 8.469], [2.647, 4.184, 8.479], [4.549, 8.046, 6.491], [10.038, 4.964, 7.465], [7.28, 2.67, 9.698], [8.81, 5.56, 12.143], [6.417, 6.606, 9.822], [0.224, 9.252, 5.689], [7.762, 7.542, 9.599], [6.677, 8.81, 7.604], [5.058, 2.978, 10.699], [1.114, 0.074, 6.142], [10.056, 5.0, 5.834], [2.691, 8.866, 8.394], [0.391, 0.531, 7.51], [9.492, 3.201, 13.225], [0.548, 3.276, 12.679], [0.072, 7.45, 7.809], [1.223, 1.496, 5.36], [10.195, 5.823, 9.953], [0.808, 4.769, 12.115], [8.544, 4.627, 5.329], [2.878, 9.987, 9.679], [0.797, 4.043, 5.353], [3.318, 1.949, 12.143], [3.434, 2.932, 5.644], [6.58, 9.801, 10.04], [5.918, 7.465, 7.122], [4.088, 4.281, 7.744], [10.306, 6.548, 5.351], [4.237, 3.645, 17.271], [8.363, 1.619, 7.695], [0.286, 5.98, 8.489], [0.764, 2.157, 11.542], [2.669, 10.062, 6.195], [8.322, 4.323, 13.075], [9.507, 0.617, 8.317], [7.537, 9.067, 8.95], [5.611, 6.534, 8.414], [2.092, 7.518, 6.181], [8.942, 9.605, 8.422], [4.738, 3.371, 6.547], [7.087, 3.568, 12.327], [9.816, 1.011, 9.85], [7.131, 2.637, 8.084], [1.788, 3.089, 7.607], [6.638, 5.122, 10.337], [5.706, 2.26, 7.318], [6.842, 6.506, 6.185], [7.78, 0.119, 14.974], [3.949, 9.324, 10.718], [0.271, 0.654, 11.117], [4.881, 4.437, 16.016], [1.743, 9.47, 17.085], [1.41, 2.961, 14.009], [1.48, 10.15, 10.518], [5.966, 9.397, 12.595], [3.434, 1.039, 9.543], [3.591, 2.321, 10.606], [10.307, 5.956, 11.565], [1.808, 2.898, 5.969], [3.081, 8.616, 6.829], [7.258, 0.192, 18.895], [1.992, 9.006, 24.667], [5.649, 2.51, 20.478], [5.492, 9.004, 24.663], [5.426, 7.889, 20.437], [0.352, 6.856, 20.507], [7.549, 5.428, 18.775], [3.743, 2.607, 24.229], [3.388, 3.084, 19.676], [3.9, 1.36, 20.542], [5.499, 0.024, 20.939], [4.289, 3.827, 14.672], [3.745, 4.076, 22.838], [7.244, 4.075, 22.847], [3.438, 10.306, 16.001], [2.001, 6.563, 24.611], [8.947, 7.9, 20.604], [0.242, 4.079, 22.85], [7.241, 2.602, 24.234], [2.215, 6.673, 16.694], [4.219, 8.079, 17.925], [8.991, 6.562, 24.618], [3.693, 6.748, 20.579], [0.022, 1.58, 20.53], [3.728, 0.047, 18.981], [2.256, 8.177, 20.46], [0.14, 5.722, 18.924], [1.996, 3.755, 24.659], [7.246, 1.35, 22.647], [5.567, 9.291, 18.92], [3.75, 6.604, 22.653], [0.234, 1.353, 22.652], [0.306, 8.311, 19.012], [5.495, 5.194, 23.135], [0.24, 9.325, 22.853], [7.245, 6.603, 22.656], [9.016, 5.404, 21.005], [3.74, 9.324, 22.846], [8.99, 3.754, 24.667], [9.288, 4.331, 19.294], [3.261, 2.114, 14.133], [3.743, 7.856, 24.24], [1.823, 9.692, 19.179], [0.242, 7.858, 24.246], [8.992, 5.194, 23.143], [1.94, 0.546, 20.884], [5.493, 1.31, 24.599], [7.242, 7.855, 24.243], [3.741, 1.35, 22.647], [8.972, 0.125, 20.986], [7.244, 9.322, 22.849], [5.493, 6.56, 24.612], [8.956, 9.338, 19.081], [0.24, 2.606, 24.237], [3.733, 5.605, 18.96], [5.493, 10.438, 23.13], [0.244, 6.605, 22.661], [8.99, 9.006, 24.671], [1.99, 10.442, 23.136], [5.489, 3.752, 24.66], [7.248, 6.766, 20.359], [1.97, 5.641, 21.087], [3.69, 8.354, 15.356], [7.265, 8.144, 18.748], [1.99, 1.314, 24.604], [8.99, 10.442, 23.137], [7.215, 1.292, 20.569], [1.995, 5.195, 23.137], [5.47, 5.382, 20.959], [8.988, 1.312, 24.61], [10.136, 10.455, 12.4], [0.119, 0.334, 19.0], [6.524, 0.978, 15.997], [2.587, 1.633, 16.166], [4.95, 4.13, 19.187], [4.769, 6.056, 16.162], [2.632, 0.106, 14.203], [0.373, 8.009, 16.611], [2.338, 8.423, 12.935], [9.414, 9.268, 17.072], [1.746, 4.06, 17.412], [7.9, 5.343, 16.492], [8.424, 8.663, 13.022], [8.062, 5.007, 14.527], [9.138, 4.079, 17.109], [8.656, 2.634, 20.3], [4.974, 1.028, 14.884], [0.463, 3.12, 19.444], [0.354, 8.593, 14.832], [10.475, 0.727, 15.054], [6.484, 4.103, 16.35], [0.188, 7.388, 12.072]]}, "structure_after_r2SCAN": {"cell_angstrom": [10.5, 10.5, 30.0], "elements": "O Si O Si O O Si Si O Si O Si O O O O Si O O O O Si Si O O O Si O O O O O Si O O O O Si O O O O Si O O Si Si Si O O O Si O O Si O O O O O O Si Si O O O O O Si Si Si Si O O O O O Hf O Hf O Hf O O O O Hf O O O Hf O O O Hf Hf O O O O O Hf O O O Hf O O O O O Hf Hf Hf Hf Hf Hf O O Hf O O O O Hf Hf O Hf O O Hf O Hf O O O O Hf Hf Hf O O O O Te O Te O O Te Ba O Ba Te Ba O O O O O O Ba O O", "tags": "11000111100000111010100001100110101010001001010000001100100111111111110012121112111122121221121111122122122212211212212221221212222211112212121111111111111111111111", "positions_angstrom": [[5.346, 9.732, 16.724], [6.482, 3.57, 10.782], [5.775, 4.204, 5.59], [0.482, 7.724, 6.233], [7.397, 4.171, 7.6], [2.729, 3.56, 9.965], [5.516, 9.092, 11.125], [3.538, 6.943, 16.359], [5.56, 7.445, 10.919], [7.151, 4.893, 6.153], [1.87, 5.605, 8.469], [2.647, 4.184, 8.479], [4.549, 8.046, 6.491], [10.038, 4.964, 7.465], [7.273, 2.676, 9.694], [8.794, 5.484, 12.095], [6.402, 6.606, 9.828], [0.224, 9.252, 5.689], [7.754, 7.536, 9.604], [6.677, 8.81, 7.604], [5.035, 2.942, 10.685], [1.114, 0.074, 6.142], [10.056, 5.0, 5.834], [2.691, 8.866, 8.394], [0.391, 0.531, 7.51], [9.48, 3.137, 13.193], [0.535, 3.217, 12.658], [0.072, 7.45, 7.809], [1.223, 1.496, 5.36], [10.175, 5.717, 9.924], [0.798, 4.73, 12.136], [8.544, 4.627, 5.329], [2.87, 10.004, 9.642], [0.797, 4.043, 5.353], [3.281, 1.794, 12.039], [3.434, 2.932, 5.644], [6.592, 9.807, 10.043], [5.918, 7.465, 7.122], [4.088, 4.281, 7.744], [10.306, 6.548, 5.351], [4.11, 3.328, 16.977], [8.363, 1.619, 7.695], [0.286, 5.98, 8.489], [0.756, 2.132, 11.497], [2.669, 10.062, 6.195], [8.309, 4.249, 13.025], [9.507, 0.617, 8.317], [7.537, 9.067, 8.95], [5.611, 6.534, 8.414], [2.092, 7.518, 6.181], [8.942, 9.605, 8.422], [4.738, 3.371, 6.547], [7.059, 3.509, 12.308], [9.79, 1.009, 9.846], [7.131, 2.637, 8.084], [1.788, 3.089, 7.607], [6.58, 5.121, 10.363], [5.706, 2.26, 7.318], [6.842, 6.506, 6.185], [7.671, -0.039, 14.943], [3.948, 9.358, 10.68], [0.259, 0.627, 11.087], [4.784, 4.172, 15.765], [1.55, 9.097, 16.878], [1.387, 2.816, 13.972], [1.473, 10.15, 10.476], [5.921, 9.412, 12.59], [3.417, 1.045, 9.441], [3.576, 2.286, 10.542], [10.284, 5.881, 11.524], [1.808, 2.898, 5.969], [3.081, 8.616, 6.829], [7.064, -0.235, 18.683], [1.768, 8.575, 24.436], [5.432, 2.078, 20.229], [5.268, 8.573, 24.432], [5.211, 7.465, 20.238], [0.156, 6.441, 20.281], [7.343, 4.996, 18.594], [3.519, 2.175, 23.998], [3.199, 2.642, 19.35], [3.682, 0.949, 20.295], [5.272, -0.399, 20.705], [4.215, 3.592, 14.406], [3.521, 3.645, 22.607], [7.021, 3.644, 22.616], [3.305, 10.01, 15.866], [1.777, 6.132, 24.381], [8.736, 7.463, 20.384], [0.018, 3.648, 22.62], [7.018, 2.171, 24.003], [2.048, 6.316, 16.428], [3.984, 7.695, 17.762], [8.768, 6.131, 24.388], [3.488, 6.313, 20.351], [-0.193, 1.145, 20.295], [3.514, -0.342, 18.733], [2.058, 7.747, 20.243], [-0.055, 5.31, 18.71], [1.772, 3.324, 24.428], [7.022, 0.918, 22.417], [5.364, 8.876, 18.731], [3.527, 6.173, 22.422], [0.011, 0.922, 22.422], [0.102, 7.895, 18.798], [5.271, 4.762, 22.904], [0.016, 8.893, 22.622], [7.021, 6.171, 22.426], [8.81, 4.966, 20.789], [3.517, 8.893, 22.616], [8.766, 3.322, 24.436], [9.111, 3.899, 19.087], [3.194, 1.86, 14.008], [3.52, 7.424, 24.009], [1.616, 9.266, 18.961], [0.018, 7.426, 24.016], [8.768, 4.763, 22.912], [1.726, 0.114, 20.657], [5.27, 0.879, 24.368], [7.019, 7.423, 24.012], [3.517, 0.918, 22.416], [8.754, -0.305, 20.766], [7.021, 8.89, 22.618], [5.27, 6.129, 24.382], [8.745, 8.898, 18.866], [0.017, 2.175, 24.006], [3.529, 5.178, 18.718], [5.27, 10.007, 22.899], [0.021, 6.174, 22.43], [8.766, 8.574, 24.44], [1.767, 10.01, 22.905], [5.266, 3.321, 24.429], [7.026, 6.332, 20.153], [1.765, 5.206, 20.859], [3.55, 8.066, 15.189], [7.042, 7.712, 18.542], [1.767, 0.883, 24.373], [8.767, 10.011, 22.906], [7.001, 0.881, 20.345], [1.772, 4.764, 22.906], [5.248, 4.953, 20.737], [8.765, 0.88, 24.379], [10.11, 10.419, 12.355], [-0.097, -0.094, 18.775], [6.384, 0.692, 15.999], [2.401, 1.3, 16.049], [4.737, 3.71, 18.895], [4.642, 5.774, 15.976], [2.59, -0.149, 14.04], [0.193, 7.679, 16.329], [2.354, 8.198, 12.754], [9.2, 8.837, 16.862], [1.557, 3.717, 17.159], [7.773, 5.079, 16.398], [8.379, 8.567, 12.886], [8.065, 4.967, 14.461], [8.961, 3.724, 16.929], [8.452, 2.2, 20.061], [4.862, 0.823, 14.87], [0.275, 2.693, 19.232], [0.209, 8.376, 14.614], [10.389, 0.539, 14.934], [6.383, 3.852, 16.064], [0.146, 7.341, 11.947]]}, "run_times": ["melt and quench of 2 cells with the learned potential PET-MAD, 64 runs (164 atoms): 2,436 to 5,922 s each on 4 vCPUs (AMD EPYC, Intel Xeon).", "r²SCAN relaxation, 127 runs (164 atoms): 134 to 1,048 s each on 16 vCPUs (AMD EPYC, Intel Xeon).", "HSE06 single point, 4 runs (164 atoms): 400 to 877 s each on 16 vCPUs (AMD EPYC, Intel Xeon)."]}